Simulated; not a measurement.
{"material": "amorphous La₅₈Si₂₄Hf₁₈ oxide", "family": "amorphous high-κ oxides", "design": {"base": "La", "second": "Hf", "second_percent": 18, "third": "Si", "third_percent": 24, "fourth": null, "fourth_percent": 0, "nitrogen": 0}, "nominal_atomic_percent": {"Hf": 6.64, "La": 21.4, "O": 63.1, "Si": 8.86}, "method": "The learned potential PET-MAD-S 1.6 cooled 6 melts of about 102 atoms (starting temperature 4100 to 4500 K) at 91 to 99 K/ps, with its pressure corrected to DFT's, to 45% of their starting temperature, and then to 300 K in a few ps. r²SCAN+rVV10 then relaxed each glass's atoms and volume at 0 K. Springs kept the hot anions from pairing. So fast a quench leaves more disorder than a real glass has, and the composition may really crystallise or unmix. VASP then calculated the cells in r²SCAN+rVV10 at one k-point, without spin. A cell counts as relaxed if no force is over 0.15 eV/Å. A learned potential proposes how the ions follow a strain or a field, and directions in which it slides are pinned. That can leave one cell's modulus a fifth too high. The moduli are Voigt's averages, an upper bound. Neighbours are counted within 1.32 times the cation's usual distance to its three nearest anions, and their means are over the cations. The mean bond length averages each kind of bond's median. The formation energy is from the elements' crystals and molecules, whose runs had their own cutoff and k-meshes, with no correction. The electrons' responses are plain r²SCAN's. The spectrum is of independent electrons on a finer mesh, with the empty bands raised by HSE06's shift. Tauc's line is fitted where α is 30,000 to 200,000 per cm, and no gap is given where it ends well below the cells' lowest transitions. The index is at 633 nm, from ε∞ in a finite field, with that spectrum's dispersion.", "check_against_measurements": {"summary": "Against measurements on dense films and bulk glasses of oxides and oxynitrides, this method's mean error, and its root-mean-square error in a change, were: density 1% low and 5% (45 cases); Young's modulus 18% low and 21% (29 cases); index 1% high and 3% (34 cases); dielectric constant κ 3% low and 37% (76 cases); Tauc gap 13% low and 23% (31 cases, and 1 with no value). Over amorphous materials of all sorts, they were 1% high and 2% for 50 bond lengths, and 1% high and 13% for 53 coordination numbers. No formation energy or thermal conductivity was compared.", "properties": {"density": {"bar": "met", "least_change_taken_as_resolved": "12%"}, "Young's modulus": {"bar": "missed, with an error in a change of 21% (23% among films), against a bar of 11% and 64% for predicting no change", "least_change_taken_as_resolved": "26%"}, "refractive index": {"bar": "missed, with an error in a change of 4.1% among films, against a bar of 3.5% and 19% for predicting no change", "least_change_taken_as_resolved": "7%"}, "dielectric constant κ": {"bar": "missed, with an error in a change of 37% (45% among films), against a bar of 15% and 90% for predicting no change", "least_change_taken_as_resolved": "57%"}, "Tauc gap": {"bar": "missed, with an error in a change of 23%, against a bar of 9% and 39% for predicting no change", "least_change_taken_as_resolved": "26%"}, "mean bond length": {"bar": "missed, with an error in a change of 2.7% among films, against a bar of 2% and 22% for predicting no change", "least_change_taken_as_resolved": "4%"}, "mean coordination number": {"bar": "missed, with an error in a change of 13% (15% among films), against a bar of 10% and 69% for predicting no change", "least_change_taken_as_resolved": "17%"}}}, "known_limit": "In the comparison with measurements, five of nine films with much La or Zr had a calculated κ of 1.6 to 1.8 times the measured one, though two of LaLuO₃ had a third too little. So a rise in κ that comes from adding either may not be real.", "density_g_per_cm3": {"mean": 6.101, "standard_error": 0.072, "cells": 6}, "youngs_modulus_gpa": {"mean": 91.026, "standard_error": 3.201, "cells": 6}, "refractive_index": {"mean": 1.947, "standard_error": 0.013, "cells": 4}, "static_dielectric_constant": {"mean": 18.869, "standard_error": 0.679, "cells": 4}, "tauc_gap_ev": {"mean": 5.596, "standard_error": 0.04, "cells": 4}, "mean_coordination": {"mean": 6.211, "standard_error": 0.068, "cells": 6}, "mean_bond_length_angstrom": {"mean": 2.301, "standard_error": 0.005, "cells": 6}, "formation_energy_ev_per_atom": {"mean": -3.611, "standard_error": 0.008, "cells": 6}, "reuss_lower_bound_on_youngs_modulus_gpa": 83.434, "neighbours": {"Hf": {"O": {"number": 6.024, "median_distance_angstrom": 2.088}}, "La": {"O": {"number": 7.174, "median_distance_angstrom": 2.509}}, "O": {"Hf": {"number": 0.637, "median_distance_angstrom": 2.088}, "La": {"number": 2.441, "median_distance_angstrom": 2.509}, "Si": {"number": 0.557, "median_distance_angstrom": 1.634}}, "Si": {"O": {"number": 4.0, "median_distance_angstrom": 1.634}}}, "spectrum": {"note": "Near and below the gap it includes the defect states that so fast a quench leaves.", "photon_energy_ev": [4.6, 5.1, 5.6, 6.1, 6.6, 7.1, 7.6, 8.1, 8.6], "epsilon_2": [0.0, 0.002, 0.05, 0.34, 1.251, 2.754, 3.516, 3.691, 3.914]}, "notes_on_the_results": {"remarks": ["HSE06's highest filled and lowest empty levels at Γ, which may be a defect's, lie 4.98, 5.07, 5.10, 5.30 eV apart in the cells. It puts the six levels on each side of the gap 1.17 eV further apart, on average, than r²SCAN does.", "Tauc's line is fitted to the cells' mean r²SCAN spectrum of independent electrons, raised by that much, where α is 30,000 to 200,000 cm⁻¹. α first reaches 10,000 cm⁻¹ at 5.70 eV and 100,000 cm⁻¹ at 6.40 eV.", "The cells' own indices are 1.982, 1.936, 1.923, 1.948, and those cells' mean density is 6.038 g/cm³."]}, "run_times": ["melt and quench on the learned potential PET-MAD-S 1.6 (with VASP's single points, to correct its pressure), 6 runs (100 to 103 atoms): 6,574 to 8,392 s each on 4 vCPUs (AMD EPYC).", "r²SCAN+rVV10 relaxation in VASP, 6 runs (100 to 103 atoms): 349 to 3,306 s each on 16 vCPUs (AMD EPYC, Intel Xeon).", "r²SCAN response to a field in VASP, 4 runs (100 to 103 atoms): 1,968 to 4,030 s each on 16 vCPUs (AMD EPYC, Intel Xeon).", "r²SCAN+rVV10 force constants in VASP, 4 runs (100 to 103 atoms): 858 to 2,227 s each on 16 vCPUs (AMD EPYC, Intel Xeon).", "r²SCAN+rVV10 elastic constants in VASP, 6 runs (100 to 103 atoms): 1,365 to 3,761 s each on 16 vCPUs (AMD EPYC).", "HSE06 levels in VASP, 4 runs (100 to 103 atoms): 308 to 550 s each on 16 vCPUs (AMD EPYC, Intel Xeon).", "r²SCAN optical spectrum in VASP, 4 runs (100 to 103 atoms): 916 to 1,964 s each on 16 vCPUs (AMD EPYC, Intel Xeon)."]}